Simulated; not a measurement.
{"formula": "LaNiO3", "space_group": "R-3c", "property": "Bader charges", "method": {"name": "r²SCAN+U (U = 2.4 eV on Ni), with Bader's analysis of the density", "program": "our DFT code", "known_error": "In our tests on over 100 crystals, our DFT code's and VASP's mean charges of an element differed by 0.01 e in the median, and by about 0.3 e at most, in perchlorates, where our DFT code's match a calculation with all the electrons."}, "notes": ["A Bader charge is not an oxidation state: in a salt it's usually smaller, and in an alloy it also counts how the atoms share the space.", "Our own script averages the atoms' charges, and gives any maximum of the density on a bond between two like atoms of a non-metal or metalloid to those atoms.", "Electrons between the atoms, as in an electride, count as an atom's unless the density has a maximum there.", "The remaining notes are on the crystal's structure and ground state.", "r²SCAN+U can choose the wrong magnetic order, or give one to a crystal that really has none."], "caution": "The crystal's structure or ground state is in some doubt; see the notes after the results.", "structure": {"cell": {"a": 5.482, "c": 13.121}, "sites": [["La", "6a", 0, 0, 0.25], ["Ni", "6b", 0, 0, 0], ["O", "18e", 0.4462, 0, 0.25]], "relaxed_in": "r²SCAN+U (U = 2.4 eV on Ni)", "starting_structure": "a calculated one from the Materials Project"}, "values": {"mean_charges_e": {"La": 2.16, "Ni": 1.44, "O": -1.2}, "mean_basin_volumes_Å3": {"La": 17.0, "Ni": 7.2, "O": 10.9}}, "ground_state": {"method": "r²SCAN+U", "program": "our DFT code", "energy_above_hull_meV_per_atom": 0, "magnetic_order": "ferromagnetic"}, "notes_on_the_results": {"notes": ["The remaining notes are on the crystal's structure and ground state.", "The crystal's relaxation began in space group P-1 with 10 atoms in the primitive cell, and ended within 0.03 Å of the higher symmetry of space group R-3c.", "The crystal comes out as a metal with its U, which suits insulators: a U favours moments, and an order of charges or orbitals that would open a gap can be missed."]}, "run_times": {"this_property": ["Our DFT code, r²SCAN+U single point with Bader charges (10 atoms, 9×9×9 k-mesh, spin-polarised): 78 s on 16 vCPUs (AMD EPYC)."]}}